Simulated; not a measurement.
{"formula": "YVO4", "space_group": "I4_1/amd", "property": "the optical frequencies, with the atoms that move in each", "method": {"name": "lattice dynamics at Γ, starting from the crystal as relaxed in PBE", "program": "our DFT code", "run_in": "PBE", "as_run": ["Our DFT code calculated the vibrations at Γ by perturbation theory in PBE, for the relaxed crystal."], "in_general": "The harmonic frequencies at the zone centre of the primitive cell are calculated in the ground state's own method and magnetic order, for a metal or an insulator. They leave out the longitudinal shift, anharmonicity and the rest of the zone, so they can't show that a crystal is stable. Against 15 or more crystals' measurements, r²SCAN's and HSE06's highest frequency was typically 2 or 3% off, more if soft. Our DFT code gives the force constants, or VASP the forces on displaced atoms, from which our own scripts take them. The scripts impose the crystal's symmetry and the acoustic sum rule, and find the modes."}, "notes": ["Our DFT code calculated the vibrations at Γ by perturbation theory in PBE, for the relaxed crystal."], "values": {"lowest_optical_vibration_at_Γ_in_cm⁻¹": 100, "highest_vibration_at_Γ_without_the_longitudinal_shift_in_cm⁻¹": 877}, "structure": {"origin_choice": 2, "cell": {"a": 7.191, "c": 6.312}, "sites": [["Y", "4a", 0, 0.75, 0.125], ["V", "4b", 0, 0.25, 0.375], ["O", "16h", 0, 0.066, 0.2011]], "relaxed_in": "PBE", "starting_structure": "a measured one from the Crystallography Open Database"}, "notes_on_the_results": {"notes": ["Optical vibrations at Γ in cm⁻¹, each with the element that has the largest share of its kinetic energy: 100 (100% O), 132 (×2, 56% Y), 150 (89% Y), 159 (×2, 78% O), 176 (100% O), 185 (×2, 41% Y), 215 (52% Y), 235 (×2, 48% O), 243 (×2, 85% O), 252 (51% O), 260 (100% O), 302 (×2, 82% O), 340 (100% O), 363 (100% O), 376 (×2, 87% O), 432 (66% O), 437 (100% O), 468 (79% O), 762 (×2, 67% O), 790 (61% O), 798 (67% O), 816 (×2, 70% O), 861 (100% O), 877 (100% O). In a polar crystal these are the transverse frequencies.", "Each element's frequency in cm⁻¹, if one of its atoms moved in every primitive cell, all in step, with the other atoms held, as a root mean square over sites and directions: Y 171, V 498 and O 480. The root mean square of all the frequencies at Γ, with the three acoustic ones as zero, is 447 cm⁻¹."]}, "run_times": {"this_calculation": ["Our DFT code, PBE DFPT Γ-point phonons with their ground state (12 atoms, 5×5×5 k-mesh): 33 s on 16 vCPUs (AMD EPYC)."]}}